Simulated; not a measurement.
{"property": "core-level binding energies and their shifts (XPS)", "surface": "hydroxylated β-Ga₂O₃(010), with 5.8 terminal OH and 5.8 bridging OH per nm²", "species": "What this step leaves on the surface.", "step": "Later ligand exchange, on hydroxylated β-Ga₂O₃(010), with 5.8 terminal OH and 5.8 bridging OH per nm²: first GaMe₃ binds at O–H and loses Me as CH₄; and in this step the grafted group loses Me as CH₄ to another O–H", "equation": "O–H* + O–GaMe₂* → (O)₂GaMe* + CH₄", "notation": "A star marks what is bound to the surface. The atoms before a grafted atom count the surface's hydrogens that its ligands have taken, and it may be bonded to more. Me is methyl.", "molecules": ["GaMe₃, trimethylgallium (TMGa)", "CH₄, methane"], "structure_from": "r²SCAN+rVV10 in our DFT code relaxed it, after a search with a learned potential. In that functional the step's energy is -0.40 eV, where a negative one is downhill. That doesn't show that the step occurs, and the product may have lower forms.", "series": ["Core levels after a step on several surfaces: first GaMe₃ binds at X–H and loses Me as CH₄; and in this step the grafted group loses Me as CH₄ to another X–H, changing the surface", "Core levels after a step on hydroxylated β-Ga₂O₃(010), with 5.8 terminal OH and 5.8 bridging OH per nm²: first GaL₃ binds at O–H and loses L as HL; and in this step the grafted group loses L as HL to another O–H, changing the ligand L", "Core levels after a step on hydroxylated β-Ga₂O₃(010), with 5.8 terminal OH and 5.8 bridging OH per nm²: GaMe₃ loses one Me after another, the first as it arrives from the gas, changing the number of ligands already lost"], "slab": "The slab was cut from the bulk crystal, with 6 planes, of which the lowest 2 are held. Water was split on it, at places that were sought with the learned potential PET-MAD and ranked in r²SCAN+rVV10. Its back has the same ending, which is held too. Here its cell has 88 O, 49 Ga, 33 H and C in all, on 1.37 nm², which makes 0.73 of the added species per nm². The clean face is metastable, as a rearranged form of a slab of 168 atoms lies about 0.9 eV lower in r²SCAN+rVV10.", "definition": "A binding energy is the energy that takes one electron out of that atom's core shell, with the other electrons relaxed and the nuclei held, as in the main line of an X-ray photoelectron spectrum (XPS). It counts from the clean face's vacuum level, with the substrate's own lines held where they are on the clean face, as spectra are aligned in practice. A measured spectrum counts from the sample's Fermi level, and so lies several eV lower, so it's the distances between the lines here, the substrate's included, that compare with one. A shift is this line less the other, so that a positive one is a higher binding energy. Its initial-state part is the change in the depth of the shell's Kohn–Sham level without a hole, and its final-state part is the rest, which is negative where the hole is better screened. Satellites, multiplets and vibrations are left out.", "method": "Plane-wave PAW DFT in VASP 6.6.1, in r²SCAN, HSE06 and PBEsol, all on that one structure, with a cutoff of 450 eV, real-space projectors, Gaussian smearing of 0.05 eV, the Γ point, and the Coulomb kernel cut off across the vacuum. The PAW files are O, Ga_d, H and C. Each energy is the difference of two self-consistent total energies, with and without the hole (ΔSCF). The hole is spherical and has no spin, and the rest of the core is frozen. The runs have no spin. The electron leaves the slab. Our own classical correction turns the thin slab, with a hole in every cell, into a thick solid with one hole. It treats the hole as a charge in a layered dielectric (after Komsa and Pasquarello, Phys. Rev. Lett. 110, 095505, 2013), whose permittivity is the slab's own answer to a field in r²SCAN. With a hole the bands' fillings are held, with few or no empty bands, so VASP's warnings of too few bands and of their order are expected. The energy is minimised until a step gains under 3 meV, or for at most 16 steps (twice, if those still gain over 30), in PBEsol from the ground state's orbitals, and then in each other functional from the last one's. That aims at the state which grows out of the ground state, though where the hole pulls an empty level down, electrons can drift into it. Charges are Bader's, from critic2, and count the hole's own. They're only a rough guide to a shift, since a hole makes its atom's basin swell, and the border between two atoms of one element moves easily. So a species' gain of Bader electrons overstates what the hole draws from the slab, most of all where its atom is bonded to the surface. A bond here is a distance within about 0.4 Å of the sum of two covalent radii.", "scale": "The calculation gives only differences, so each functional is made to match one measured line of each element, which no shift depends on: Ga 2p3/2 at 1116.4 eV from the Fermi level in gallium (as given by the X-Ray Data Booklet), with HSE06 made to match r²SCAN on GaMe3 gas instead; C 1s at 290.84 eV in CH4 gas (as given by Wang and Chong, 2025); O 1s at 539.9 eV in H2O gas (as given by Ozaki et al., 2016). ", "known_errors": "Our lab check was on OH, water and small molecules on oxides, half of them on TiO₂. r²SCAN missed 14 measured shifts between two lines of one element in one sample by 0.30 eV on average, or 11% of their mean size (HSE06 by 0.31 eV and PBEsol by 0.29 eV), and by 1.1 at most, and had the right sign in 14 of the 14 of 0.2 eV or more. It missed 4 distances between lines of unlike elements by 0.34 eV on average, or 0.16% (HSE06 by 0.26 eV and PBEsol by 0.53 eV), and by 0.5 at most. That met our own marks. It had no case like this one, with such a species on this sort of substrate, so these values' errors may be larger. The scale of Ga is set in a metallic crystal, and carries over to other materials less well. On such scales r²SCAN's binding energies of gases were off from measurements by -0.1 to +0.1 eV for Sn, -1.2 to -0.3 eV for Ti, -1.1 to -0.3 eV for Cr, +0.3 to +0.4 eV for Fe and +0.2 to +0.9 eV for Co (at most 0.3%), and no other element was tested. A distance between such a line and another element's has that error too, and shifts between like compounds should be surer. On the molecules by which we chose the PAW files, r²SCAN's shifts differed on average from those of all-electron PySCF, whose whole core relaxes, by 0.04 eV for Ga (2%; 4 molecules; 0.29 eV in the final-state part alone), 0.05 eV for C (1%; 10 molecules; 0.03 eV in the final-state part alone) and 0.03 eV for O (2%; 8 molecules; 0.05 eV in the final-state part alone). In tests on a few insulators and semiconductors, a line moved by 0.03 eV on average and 0.16 at most with the holes twice as far apart, at the same coverage (21 holes, in PBEsol); by 0.03 eV on average and 0.10 at most with a thicker slab (9 holes, in PBEsol); by 0.01 eV on average and 0.08 at most with a finer k-mesh (15 holes, in PBEsol); by 0.03 eV on average and 0.13 at most with a cutoff of 600 eV and exact projectors (9 holes, in r²SCAN). Between our thin slabs of one compound, the distance of the substrate's own lines from each other varies by up to about 0.4 eV (0.7 in SrTiO₃). No shift of a surface species from a free molecule was checked against measurements, and such a one also has the error of the face's vacuum level. The lines are for this coverage, and include the field of the species in the other cells. In three PBEsol tests outside metals, a quarter of the coverage moved a line by 0.14 to 0.37 eV, or 14 to 27% of the species' change to the vacuum level. A line also depends on its structure: bonds 0.02 Å shorter moved one molecule's Hf 4f by 0.22 eV.", "substrate": {"about": "Its own lines are of a hole on one atom near the clean slab's middle, which is only 6 Å under its outermost atoms, moved by their initial-state shifts to the mean of that element's atoms there.", "binding_energy_eV": {"Ga 2p3/2": {"r²SCAN": 1122.49, "HSE06": 1122.66, "PBEsol": 1122.23}, "O 1s": {"r²SCAN": 535.74, "HSE06": 535.76, "PBEsol": 535.77}}, "standard_deviation_of_those_atoms'_levels_in_r²SCAN_eV": {"Ga": 0.1, "O": 0.19}, "electronic_permittivity_in_the_slab's_middle_in_r²SCAN": 3.8, "change_of_the_vacuum_level_from_the_clean_face's_in_r²SCAN_eV": 0.19}, "lines": [{"line": "Ga 2p3/2", "atom": "Ga1", "which_is": "Ga in CH3Ga, bonded to C, and to 4 O of the surface", "atoms_like_it_with_itself": 1, "bond_lengths_ang": {"C": [1.95], "surface O": [1.96, 1.97, 2.02, 2.02]}, "height_over_the_clean_face's_outermost_heavy_atom_ang": -0.3, "binding_energy_eV": {"r²SCAN": 1122.15, "HSE06": 1122.27, "PBEsol": 1121.94}, "shifts": [{"from": "the substrate's own line", "eV": {"r²SCAN": -0.34, "HSE06": -0.4, "PBEsol": -0.29}, "initial-state_part_in_r²SCAN_eV": -0.41, "final-state_part_in_r²SCAN_eV": 0.07}, {"from": "free GaMe3's Ga bonded to 3 C", "eV": {"r²SCAN": -1.01, "HSE06": -0.89, "PBEsol": -1.13}, "initial-state_part_in_r²SCAN_eV": -0.28, "final-state_part_in_r²SCAN_eV": -0.73}], "in_r²SCAN": {"bader_charge_without_and_with_the_hole_e": [1.73, 2.08], "species'_gain_of_bader_electrons_with_the_hole": 0.39, "correction_for_the_hole's_images_already_included_eV": 2.51}}, {"line": "C 1s", "atom": "C2", "which_is": "C in CH3Ga, bonded to 3 H and Ga", "atoms_like_it_with_itself": 1, "bond_lengths_ang": {"H": [1.09, 1.09, 1.09], "Ga": [1.95]}, "height_over_the_clean_face's_outermost_heavy_atom_ang": 1.7, "binding_energy_eV": {"r²SCAN": 288.51, "HSE06": 288.55, "PBEsol": 288.57}, "shifts": [{"from": "free GaMe3's C bonded to 3 H and Ga", "eV": {"r²SCAN": -1.07, "HSE06": -1.04, "PBEsol": -1.11}, "initial-state_part_in_r²SCAN_eV": -0.12, "final-state_part_in_r²SCAN_eV": -0.95}], "in_r²SCAN": {"bader_charge_without_and_with_the_hole_e": [-0.43, -1.2], "species'_gain_of_bader_electrons_with_the_hole": 0.21, "correction_for_the_hole's_images_already_included_eV": 2.78}}, {"line": "O 1s", "atom": "O3", "which_is": "surface O bonded to H and Ga, and to Ga of the species", "atoms_like_it_with_itself": 2, "bond_lengths_ang": {"H": [0.97], "Ga": [1.9], "species Ga": [2.02]}, "hydrogen_bonds": ["donated to O, 1.96 Å from the H"], "height_over_the_clean_face's_outermost_heavy_atom_ang": -0.5, "binding_energy_eV": {"r²SCAN": 536.41, "HSE06": 536.42, "PBEsol": 536.37}, "shifts": [{"from": "the substrate's own line", "eV": {"r²SCAN": 0.67, "HSE06": 0.67, "PBEsol": 0.6}, "initial-state_part_in_r²SCAN_eV": -0.13, "final-state_part_in_r²SCAN_eV": 0.8}], "in_r²SCAN": {"bader_charge_without_and_with_the_hole_e": [-1.35, -0.84], "correction_for_the_hole's_images_already_included_eV": 2.45}}, {"line": "O 1s", "atom": "O4", "which_is": "surface O bonded to 2 Ga, and to Ga of the species", "atoms_like_it_with_itself": 2, "bond_lengths_ang": {"Ga": [1.86, 1.91], "species Ga": [1.97]}, "height_over_the_clean_face's_outermost_heavy_atom_ang": -1.7, "binding_energy_eV": {"r²SCAN": 535.61, "HSE06": 535.63, "PBEsol": 535.65}, "shifts": [{"from": "the substrate's own line", "eV": {"r²SCAN": -0.13, "HSE06": -0.13, "PBEsol": -0.12}, "initial-state_part_in_r²SCAN_eV": -0.14, "final-state_part_in_r²SCAN_eV": 0.01}], "in_r²SCAN": {"bader_charge_without_and_with_the_hole_e": [-1.28, -0.78], "correction_for_the_hole's_images_already_included_eV": 2.35}}], "agreement_of_the_functionals": {"shifts_whose_sign_they_agree_on": 5, "shifts_whose_sign_they_disagree_on": 0, "their_mean_span": "0.10 eV, or 16% of the shifts' mean size"}, "clean_face's_top_atoms'_binding_energies_in_r²SCAN_eV": ["O bonded to H and Ga, 0.2 Å deep: 536.30", "O bonded to H and Ga, 0.6 Å deep: 536.90", "Ga bonded to 4 O, 1.6 Å deep: 1122.52", "O bonded to H and 2 Ga, 1.7 Å deep: 536.92", "Ga bonded to 5 O, 1.9 Å deep: 1122.60", "Ga bonded to 6 O, 3.2 Å deep: 1122.49", "O bonded to 3 Ga, 1.9 Å deep: 535.66", "O bonded to 4 Ga, 3.3 Å deep: 535.92", "Ga bonded to 4 O, 3.4 Å deep: 1122.70"], "structure": {"about": "In Å, with z along the outward normal. The atoms with lines are numbered, and the rest of the species and the slab's nearest atoms follow.", "cell_ang": [[11.595, 0.0, 0.0], [-2.913, 11.854, 0.0], [0.0, 0.0, 24.0]], "atoms": ["Ga1 0.00 0.00 0.00", "C2 0.04 0.00 1.95", "O3 0.06 2.01 -0.19", "O4 -1.42 -0.12 -1.36", "H 0.57 -0.88 2.32", "H 0.50 0.91 2.33", "H -0.98 -0.05 2.32", "H -0.75 2.50 -0.38", "Ga -1.52 0.94 -2.89", "Ga 1.20 2.00 -1.70", "Ga -1.24 -1.99 -1.69", "O 1.40 0.12 -1.36", "O -0.11 -2.01 -0.17", "H 0.68 -2.53 -0.34", "O 1.52 3.85 -1.61", "O -1.60 3.97 -1.37", "O -4.24 -0.01 -1.54", "O -2.75 -2.06 -3.00", "O -0.05 -1.95 -3.13", "O 0.00 1.95 -3.14", "O -3.07 1.98 -2.94", "Ga 0.05 4.91 -1.37", "O -1.54 0.02 -4.50", "H -2.16 4.44 -0.69", "Ga 1.47 -0.94 -2.89", "H -4.71 -0.49 -0.82", "Ga -4.30 -1.06 -3.07"]}, "run_times": ["the ground state of a slab in VASP, in PBEsol and then r²SCAN and then HSE06, with its answer to a field (171 atoms): 4,645 s on 16 vCPUs (AMD EPYC).", "a core hole of a slab in VASP, in PBEsol and then r²SCAN and then HSE06, 4 runs (171 atoms): 1,936 to 2,684 s each on 16 vCPUs (AMD EPYC, Intel Xeon)."]}